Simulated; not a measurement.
{"formula": "MoOBr3", "space_group": "P2_1/c", "property": "magnetic ground state among collinear orders", "method": {"name": "r²SCAN+U+rVV10 (U = 2.7 eV on Mo)", "program": "dft", "known_error": "On oxides and halides with a U in our tests, it told rightly whether a magnet has a net moment or is an antiferromagnet in 158 of 184, missed measured ordered moments by 0.3 μB on average, and gave an order to 10 of 11 that really have none. Its competing phases and elements may have used any of our builds. Put on one zero, their energies agreed within 0.13 meV per atom in nine of ten, but about one magnetic run in fifty ended in another state."}, "notes": ["The moments are spins alone, and a site's is that within a sphere whose radius is about 0.4 of its atom's shortest bond. That holds only a third to three quarters of a 4d or 5d ion's spin.", "A U can give moments to a compound with one d electron that really has none, as it does the metal SrVO₃, and VO₂, whose ions really pair."], "caution": "Some of these results are doubtful; see the notes after them.", "structure": {"cell": {"a": 3.872, "b": 11.466, "c": 12.081, "beta": 108.4}, "sites": [["Mo", "4e", 0.2001, 0.1188, 0.1188], ["O", "4e", 0.3644, 0.6113, 0.3887], ["Br", "4e", 0.1073, 0.6092, 0.6092], ["Br", "4e", 0.1125, 0.1699, 0.61], ["Br", "4e", 0.3298, 0.1101, 0.3302]], "relaxed_in": "r²SCAN+U+rVV10 (U = 2.7 eV on Mo)", "starting_structure": "a calculated one from the Materials Project"}, "values": {"magnetic_order": "antiferromagnetic", "kind_of_order_is_decided_in_this_method": false, "net_moment_μB_per_formula_unit": 0.0, "site_moments_μB": {"Mo": [0.44, -0.44], "O": [0.09, -0.09]}, "list_of_orders": [{"order": "the ground state's order (spins opposed in none of the Mo–Mo pairs at 3.87 Å, none at 3.91 Å and all at 6.61 Å)", "energy_meV_per_magnetic_atom": -0.4}, {"order": "spins opposed in none of the Mo–Mo pairs at 3.87 Å, none at 3.91 Å and half at 6.61 Å", "energy_meV_per_magnetic_atom": -0.2}, {"order": "parallel spins", "energy_meV_per_magnetic_atom": 0}, {"order": "spins opposed in all of the Mo–Mo pairs at 3.87 Å, none at 3.91 Å and none at 6.61 Å", "energy_meV_per_magnetic_atom": 2.6}]}, "ground_state": {"method": "r²SCAN+U+rVV10", "program": "dft", "energy_above_hull_meV_per_atom": 17}, "notes_on_the_results": {"notes": ["By their coarse meshes of k-points, the list's energies can be several meV off.", "The magnetic order is undecided, since the lowest states are too close to rank with confidence. One of them has a net moment of 1.0 μB per formula unit, and the values are for another. Spins are parallel out to 5.94 Å, and opposed in all of the Mo–Mo pairs at 6.61 Å and in all at 6.75 Å. The spins form (010) layers 2.7 to 3.0 Å apart, two up and two down. The pairs that O bridges at over 140° are Mo–O–Mo at 3.87 Å (173°), all parallel.", "This is the lowest state found from 15 collinear starts. The list's distances and energies, per Mo, are from rougher runs with fewer k-points, on the structure relaxed from parallel spins. With the two compared states relaxed and with the full k-points, this state lies 0.5 meV per Mo below parallel spins. The gap depends on the order: in r²SCAN+U+rVV10 and on the same k-points, another state, with a net moment of 1.0 μB per formula unit, has a gap that is 0.39 eV narrower. The list leaves out further states, from +2.9 up.", "The electrons with a U may settle in several states, and this is the lowest that a search found in this cell.", "A U works against bonds between atoms of Mo or W, and favours moments in their place. In our tests the U stretched the Mo–Mo pairs of four halides 0.6 to 0.7 Å beyond their measured lengths, which r²SCAN alone missed by 0.2 to 0.3. It stretched two other crystals' by 0.2, and left several as they were. In this crystal, atoms of Mo or W have moments, and their polyhedra share edges or faces. Not all such neighbours really bond. But if these do, their moments, their couplings and the gap may be false, and a form with shorter bonds may be more stable. An oxide may also seem much more stable than it is: of 36 with such moments, the U lowered the energy above the hull in 28, and by over 100 meV per atom in 11.", "The gap in r²SCAN+U+rVV10 may be too narrow, but a U on Mo or W can also open a gap in a crystal that is really a metal."]}}